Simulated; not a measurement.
{"formula": "Ag2PbSnCl6", "space_group": "R3", "property": "band gap", "method": {"name": "HSE06, without phonons or spin–orbit coupling, but for the values that name the coupling", "program": "dft", "known_error": "In our tests on 56 compounds of Tl, Pb or Bi, HSE06 without spin–orbit coupling missed the measured gap by 0.5 eV on average, and was usually too wide."}, "notes": ["HSE06's band edges were sought on its k-mesh, at points where the ground state's bands lie at or near their edges, and where its own levels pointed to a narrower gap. So a place that symmetry doesn't fix is usually taken from those bands, and is only rough.", "The change that spin–orbit coupling makes to the gap is from HSE06 made self-consistent with it.", "If this is a halide perovskite, its gap with the coupling is far too narrow: in our tests by 0.5 eV with germanium, and in static cubic cells by 1.1 to 2.1 with tin and 1.5 with lead.", "Coordinates of k are in the reciprocal axes of the conventional cell."], "structure": {"cell": {"a": 7.276, "c": 17.503}, "sites": [["Ag", "3a", 0, 0, 0], ["Ag", "3a", 0, 0, 0.4956], ["Pb", "3a", 0, 0, 0.2176], ["Sn", "3a", 0, 0, 0.7142], ["Cl", "9b", 0.0288, 0.3943, 0.7775], ["Cl", "9b", 0.031, 0.7322, 0.6133]], "relaxed_in": "r²SCAN+rVV10", "starting_structure": "a calculated one from the Alexandria database"}, "values": {"band_gap_eV": 4.26, "gap_type": "indirect, but nearly direct", "valence_top_at": "near k = (0, 0.33, 0.67)", "conduction_bottom_at": "near k = (0.37, −0.26, 0.36)", "least_direct_gap_eV": 4.27, "least_direct_gap_at": "near k = (0, 0.28, 0.39)", "band_gap_with_spin_orbit_eV": 3.61, "gap_type_with_spin_orbit": "indirect", "least_direct_gap_with_spin_orbit_eV": 3.65}, "ground_state": {"method": "r²SCAN+rVV10", "program": "dft", "energy_above_hull_meV_per_atom": 47, "band_gap_eV": 3.34, "band_gap_with_spin_orbit_eV": 2.67, "magnetic_order": "none"}, "notes_on_the_results": {"notes": ["At their nearest, the two edges' k-points lie 0.15 Å⁻¹ apart."]}, "run_times": {"this_property": ["HSE06 single point with band energies, 2 runs (10 atoms): 28 s (16 k-points, bands at 4 k-points) and 43 s (3×3×3 k-mesh, bands at 5 k-points) on 16 vCPUs (Intel Xeon).", "HSE06+SOC single point with band energies (10 atoms, 16 k-points, bands at 4 k-points): 3.7 min on 16 vCPUs (Intel Xeon).", "Together these used 78 vCPU-minutes."]}}